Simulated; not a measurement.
{"formula": "BiIn3S4", "space_group": "Cc", "property": "dielectric response", "method": {"name": "r²SCAN perturbation theory for the field, and r²SCAN+rVV10 finite displacements for the vibrations, at 0 K", "program": "dft", "known_error": "In our tests of r²SCAN on salts of Pb or Bi, without spin–orbit coupling, the static permittivity was typically 17% from the measured one and up to 68% (12 crystals), and no electronic permittivity under 10 was compared with a measurement."}, "notes": ["r²SCAN can greatly overstate the polar distortion of a salt of Pb or Bi, and the frequencies and the static permittivity may then be well off.", "The indices and the reflectance, at normal incidence, hold well below the gap and above the vibrations, and the polarisability is by Clausius and Mossotti's relation. A single permittivity is a mean over directions, and the single index and the reflectance follow from the mean electronic permittivity. The principal indices are listed lowest first, and the birefringence is their spread.", "Tensors have x along a and y in the plane of a and b, and a Born tensor is that of the atom at its site's listed position, with a row for each direction of the field. An element's sites are numbered in the structure's order.", "The listed frequencies are harmonic, at Γ and transverse, with each degenerate set given once. Stability away from Γ wasn't calculated.", "The static permittivity is for a cell that keeps its shape, so it leaves out any part from a piezoelectric strain.", "The remaining notes are on the crystal's structure and ground state.", "With spin–orbit coupling a gap in r²SCAN+rVV10 is usually too narrow, so it needn't be nearer the real one than the gap without."], "caution": "Some of these results are doubtful; see the notes after them.", "values": {"static_permittivity": 17.6, "electronic_permittivity": 9.55, "ionic_permittivity": 8.0, "refractive_index": 3.09, "principal_refractive_indices": [3.053, 3.1, 3.116], "birefringence": 0.063, "reflectance_below_the_gap": 0.261, "electronic_polarisability_Å3_per_formula_unit": 35.9, "static_permittivity_tensor": [[15.6, 0, -0.6], [0, 21.4, 0], [-0.6, 0, 15.7]], "electronic_permittivity_tensor": [[9.4, 0, -0.13], [0, 9.71, 0], [-0.13, 0, 9.53]], "born_charges_e": [{"site": "Bi", "mean": 1.73, "tensor": [[1.3, -0.01, -0.38], [0.14, 2.0, 0.96], [-0.93, 0.54, 1.89]]}, {"site": "In1", "mean": 2.62, "tensor": [[3.01, 0.18, -0.39], [-0.06, 2.48, -0.16], [0.55, -0.2, 2.37]]}, {"site": "In2", "mean": 3.64, "tensor": [[3.41, -0.62, 0.02], [-0.54, 4.01, -0.14], [-0.34, -0.05, 3.5]]}, {"site": "In3", "mean": 2.63, "tensor": [[2.6, -0.05, 0.4], [-0.17, 2.93, -0.48], [-0.16, 0.27, 2.37]]}, {"site": "S1", "mean": -2.79, "tensor": [[-3.66, 0.02, 0.17], [-0.28, -2.54, -0.06], [0.36, -0.47, -2.16]]}, {"site": "S2", "mean": -2.69, "tensor": [[-2.56, -0.8, -0.14], [-0.4, -2.36, 0.46], [0.22, -0.33, -3.16]]}, {"site": "S3", "mean": -2.76, "tensor": [[-2.35, -0.59, 0.14], [-0.7, -3.04, -0.03], [0.2, -0.13, -2.88]]}, {"site": "S4", "mean": -2.39, "tensor": [[-1.75, -0.32, 0.18], [-0.2, -3.47, 0.63], [0.11, 0.85, -1.93]]}], "infrared_active_frequencies_cm-1": [34, 39, 41, 50, 50, 57, 63, 66, 70, 78, 81, 84, 99, 100, 108, 118, 123, 132, 135, 143, 144, 162, 183, 196, 202, 207, 212, 221, 221, 229, 235, 243, 245, 254, 255, 257, 277, 281, 282, 287, 288, 299, 300, 304, 305], "permittivity_that_each_adds": [0.8, 0.29, 0.23, 0.04, 0.06, 0.01, 0.03, 0.01, 0.03, 0.04, 0.0, 0.09, 0.0, 0.14, 0.02, 0.16, 0.32, 0.06, 0.09, 0.09, 0.11, 0.09, 0.01, 1.29, 0.22, 0.0, 0.69, 0.16, 0.94, 0.01, 0.28, 0.46, 0.09, 0.45, 0.01, 0.22, 0.0, 0.09, 0.03, 0.15, 0.05, 0.02, 0.03, 0.04, 0.04], "other_optical_frequencies_cm-1": [], "highest_polar_longitudinal_frequency_cm-1": 315}, "structure": {"cell": {"a": 13.401, "b": 7.148, "c": 8.696, "beta": 102.54}, "sites": [["Bi", "4a", 0, 0.0901, 0], ["In", "4a", 0.0297, 0.3911, 0.7802], ["In", "4a", 0.278, 0.0822, 0.6333], ["In", "4a", 0.3022, 0.3843, 0.287], ["S", "4a", 0.1734, 0.3974, 0.6315], ["S", "4a", 0.1995, 0.0974, 0.3321], ["S", "4a", 0.3701, 0.2204, 0.0705], ["S", "4a", 0.453, 0.2276, 0.7365]], "relaxed_in": "r²SCAN+rVV10", "starting_structure": "a calculated one from the Alexandria database"}, "ground_state": {"method": "r²SCAN+rVV10", "program": "dft", "energy_above_hull_meV_per_atom": 118, "magnetic_order": "none"}, "notes_on_the_results": {"notes": ["The least direct gap is only 0.90 eV in r²SCAN+rVV10, whose gaps are usually too narrow, and spin–orbit coupling is left out, so the electronic permittivity and the figures that follow from it may be far off.", "Of the 8.00 that the ions add to the mean permittivity, 1.29 comes from the vibration at 196 cm⁻¹ (kinetic energy 55% S and 43% In), 0.94 from that at 221 cm⁻¹ (79% S and 18% In) and 0.80 from that at 34 cm⁻¹ (50% In, 36% Bi and 14% S). The polar vibrations' mean frequency, weighted by what each adds and taken over inverse squares, is 80 cm⁻¹.", "The lowest optical vibration's kinetic energy is 50% In, 36% Bi and 14% S, and the highest one's 92% S.", "The remaining notes are on the crystal's structure and ground state.", "Spin–orbit coupling narrows the gap in r²SCAN+rVV10 little, if at all. In our tests on such compounds of Pb, Bi or Po, that gap was typically 20 to 30% narrower than HSE06's, which may itself be too wide."]}, "run_times": {"this_property": ["r²SCAN+rVV10 finite-difference Γ-point phonons with their ground state (16 atoms, 72 k-points): 6.9 min on 16 vCPUs (AMD EPYC).", "r²SCAN DFPT permittivity and Born charges with their ground state (16 atoms, 72 k-points, 180-point k-mesh for the density and further k-points of its own for the field's response): 3.0 min on 16 vCPUs (AMD EPYC).", "Together these used 2.6 vCPU-hours."]}}